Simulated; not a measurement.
{"formula": "BaBeSiO4", "space_group": "Cm", "property": "Seebeck coefficient against doping and temperature", "of": {"carriers": "holes"}, "method": {"name": "Boltzmann equation at a constant relaxation time, on r²SCAN's bands with spin–orbit coupling", "program": "The DFT code and BoltzTraP2 26.3.1", "known_error": "In our only tests with gaps over 1 eV in r²SCAN, on three oxides and TiCoSb, whose gaps reach 2.2 eV, it fell short of all 14 measured coefficients, typically by a third."}, "notes": ["BoltzTraP2 interpolated the bands from 277 k-points that symmetry leaves distinct, and misses further points near the edges by about 1 meV.", "Each mass is that of one parabolic band with as many holes and the same conductivity or Seebeck coefficient.", "The values without an axis are for grains of all orientations side by side. In so low a symmetry the axes are the conductivity's principal ones, which are found anew at each doping and temperature.", "While one sign of carrier conducts, the coefficient depends on how the relaxation time changes with energy, and not on its length. The second set of values has scattering in proportion to the density of states, which in doped crystals missed measurements by more, nearly always falling short, and sometimes had the wrong sign.", "Doping only moves the Fermi level in the static crystal's bands, which is crude at 10²¹ per cm³. Phonon drag and polarons are left out, and whether the crystal can be so doped or so heated isn't calculated.", "The remaining notes are on the crystal's structure and ground state.", "A real form can lie above another if it is made at high pressure or temperature. DFT can also misrank two forms, as r²SCAN puts rutile above anatase, and hcp Co above bcc.", "The gap in r²SCAN is typically 20 to 30% too narrow, by our tests."], "caution": "Some of these results are doubtful; see the notes after them.", "values": {"net_doping_per_cm3": [1e+18, 1e+19, 1e+20, 1e+21], "seebeck_coefficient_microvolt_per_K": {"300 K": [679, 481, 287, 118], "600 K": [765, 566, 369, 178], "900 K": [807, 608, 410, 215]}, "seebeck_coefficient_with_scattering_by_density_of_states_microvolt_per_K": {"300 K": [609, 412, 222, 82], "600 K": [714, 516, 320, 140], "900 K": [762, 564, 367, 175]}, "seebeck_coefficient_by_axis_microvolt_per_K": {"best conducting": {"300 K": [680, 482, 288, 115], "600 K": [760, 562, 364, 171], "900 K": [796, 598, 400, 203]}, "second": {"300 K": [666, 468, 273, 107], "600 K": [756, 558, 361, 176], "900 K": [809, 611, 413, 223]}, "third": {"300 K": [777, 579, 385, 183], "600 K": [838, 640, 440, 232], "900 K": [863, 665, 466, 263]}}, "conductivity_over_relaxation_time_1e18_per_ohm_m_s": {"300 K": [0.014, 0.14, 1.4, 13], "600 K": [0.012, 0.12, 1.2, 11], "900 K": [0.01, 0.1, 1.0, 9.7]}, "conductivity_over_relaxation_time_by_axis_1e18_per_ohm_m_s": {"best conducting": {"300 K": [0.028, 0.28, 2.8, 25], "600 K": [0.024, 0.24, 2.4, 22], "900 K": [0.02, 0.2, 1.9, 18]}, "second": {"300 K": [0.012, 0.12, 1.2, 9.9], "600 K": [0.0096, 0.096, 0.94, 8.6], "900 K": [0.008, 0.08, 0.8, 7.5]}, "third": {"300 K": [0.0016, 0.016, 0.17, 2.5], "600 K": [0.0028, 0.028, 0.28, 3.2], "900 K": [0.0032, 0.032, 0.32, 3.3]}}, "fermi_level_below_the_valence_band_top_eV": {"300 K": [-0.14, -0.08, -0.01, 0.07], "600 K": [-0.34, -0.22, -0.09, 0.04], "900 K": [-0.56, -0.38, -0.2, 0.0]}, "conductivity_mass_in_electron_masses": {"300 K": [2.0, 2.0, 2.0, 2.2], "600 K": [2.3, 2.3, 2.4, 2.5], "900 K": [2.7, 2.7, 2.8, 2.9]}, "seebeck_mass_in_electron_masses": {"300 K": [4.2, 4.2, 4.3, 4.4], "600 K": [4.1, 4.1, 4.1, 4.0], "900 K": [3.8, 3.8, 3.8, 3.6]}, "highest_power_factor_over_relaxation_time_1e10_W_per_m_K2_s": {"300 K": 18, "600 K": 36, "900 K": 45}, "doping_at_that_power_factor_per_cm3": {"300 K": 7e+20, "600 K": 1e+21, "900 K": 1e+21}, "seebeck_coefficient_at_that_power_factor_microvolt_per_K": {"300 K": 145, "600 K": 178, "900 K": 215}, "gap_of_these_bands_eV": 5.22}, "structure": {"cell": {"a": 8.804, "b": 5.241, "c": 5.024, "beta": 124.39}, "sites": [["Ba", "2a", 0, 0, 0], ["Be", "2a", 0.2711, 0, 0.7694], ["Si", "2a", 0.5198, 0, 0.5183], ["O", "2a", 0.3432, 0, 0.1457], ["O", "2a", 0.452, 0, 0.7595], ["O", "4b", 0.1458, 0.2491, 0.5878]], "relaxed_in": "r²SCAN", "starting_structure": "a calculated one from the Materials Project"}, "ground_state": {"method": "r²SCAN", "program": "dft", "energy_above_hull_meV_per_atom": 8, "magnetic_order": "none"}, "notes_on_the_results": {"notes": ["The bands have a gap of 5.22 eV, against a gap of 5.21 eV without spin–orbit coupling.", "Within 0.3 eV of their top, the valence bands have maxima at the zone-boundary point k = (0, 0, 0.5) (one valley) and at Γ (one valley, 0.10 eV lower). Here k is in the reciprocal axes of the conventional cell. Valleys with a barrier of under 15 meV between them count as one.", "The highest power factor is sought among the dopings of 10¹⁷ to 10²¹ per cm³ that give the coefficient the carriers' own sign, and leave the Fermi level within 0.5 eV of the gap. At 600 and 900 K it is still rising at one of those limits.", "The remaining notes are on the crystal's structure and ground state.", "The crystal lies 8 meV per atom above another structure of this formula, one from our own calculations in space group P6_3."]}, "run_times": {"this_property": ["r²SCAN+SOC single point with band energies, 3 runs (7 atoms, 105 k-points): from 7 s (bands at 33 k-points) to 16 s (bands at 164 k-points) on 16 vCPUs (AMD EPYC), summing to 36 s.", "BoltzTraP2, band interpolation and Boltzmann transport (7 atoms, 8 bands, 277 irreducible k-points): 11 s on 4 vCPUs (AMD EPYC).", "BoltzTraP2, band interpolation and search for valleys (7 atoms, 8 bands, 277 irreducible k-points): 6 s on 4 vCPUs (AMD EPYC).", "Together these used 11 vCPU-minutes."]}}